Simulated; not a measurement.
{"formula": "Ta2CSe2", "space_group": "R-3m", "property": "electric field gradients and quadrupole couplings", "method": {"name": "r²SCAN+rVV10", "program": "our DFT code", "known_error": "In our tests on 74 crystals, 83 quadrupole couplings of various elements lay typically 10% from the measured ones, and within 25% four times in five, though small ones can be far off."}, "notes": ["The gradients are for atoms at rest. Vzz is the tensor's principal value of largest size. A coupling is the size of eQVzz/h, for the isotope's tabulated quadrupole moment Q (Stone, IAEA, INDC(NDS)-0833, 2021).", "Spin–orbit coupling is left out, which can move the gradients at and beside Ta. In our tests it moved some heavy elements' by next to nothing, and Bi's in Bi₂Se₃ by over half."], "caution": "Some of these results are doubtful; see the notes after them.", "structure": {"cell": {"a": 3.322, "c": 27.351}, "sites": [["Ta", "6c", 0, 0, 0.3753], ["C", "3a", 0, 0, 0], ["Se", "6c", 0, 0, 0.2266]], "relaxed_in": "r²SCAN+rVV10", "starting_structure": "a calculated one from the Alexandria database"}, "values": {"sites": {"Ta": {"Vzz_1e21_V_per_m2": -7.59, "asymmetry": 0.0, "Vzz_axis": "along c", "isotope": "181Ta", "quadrupole_coupling_size_MHz": 582, "highest_NQR_line_MHz": 125}, "C": {"Vzz_1e21_V_per_m2": 0.05, "asymmetry": 0.0}, "Se": {"Vzz_1e21_V_per_m2": -5.64, "asymmetry": 0.0}}}, "ground_state": {"method": "r²SCAN+rVV10", "program": "our DFT code", "energy_above_hull_meV_per_atom": 0, "magnetic_order": "none"}, "notes_on_the_results": {"notes": ["By Löwdin's projections, Ta's d orbitals hold 3.85 electrons, and dxy + dx²−y² − (dxz + dyz)/2 − dz² is −0.04, with z along the axis of Vzz. These counts move charge from anions to cations, so they compare only between sites with like neighbours, and to about 0.03 electron. A positive imbalance makes Vzz more positive, but uneven p orbitals, which aren't counted, often outweigh it.", "At C and Se, a coarser mesh of k-points may change the gradient by up to a quarter, or by 0.04 × 10²¹ V/m² where it is small.", "The remaining notes are on the crystal's structure and ground state.", "An estimate puts this formula's other structure higher. It rests on a stored DFT result in VASP's r²SCAN+rVV10, shifted by a fit to the scale of our DFT code's r²SCAN+rVV10. Only the shift depends on a structure that a learned potential relaxed."]}, "run_times": {"this_property": ["Our DFT code, r²SCAN+rVV10 single point with electric field gradients, 2 runs (5 atoms): 7 s (2,700 k-points) and 11 s (5,488 k-points) on 16 vCPUs (AMD EPYC).", "Our DFT code, r²SCAN+rVV10 single point (5 atoms, 1,323 k-points): 13 s on 4 vCPUs (AMD EPYC).", "Together these used 5.7 vCPU-minutes."]}}